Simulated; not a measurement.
{"formula": "SrPdO3", "space_group": "C222_1", "property": "band gap under pressure", "method": {"name": "r²SCAN, from cells of slightly less and more volume with the shape and atoms relaxed, at 0 K", "program": "dft", "known_error": "In our tests of r²SCAN on nine mostly stiff crystals without moments, the gap's dE/d ln V was on average 1.0 eV from the measured one and its dE/dP 7 meV per GPa, though a soft crystal's error per GPa can be many times that."}, "notes": ["The remaining notes are on the crystal's structure and ground state.", "In our tests on compounds of Rh, Ir, Pd, Pt or Au with oxygen or a halogen, the gap in r²SCAN was typically 30 to 50% narrower than HSE06's, which may itself be too wide."], "caution": "Some of these results are doubtful; see the notes after them.", "structure": {"cell": {"a": 5.618, "b": 9.563, "c": 9.664}, "sites": [["Sr", "4a", 0.0454, 0, 0], ["Sr", "4b", 0, 0.3502, 0.25], ["Pd", "8c", 0.0387, 0.3295, 0.8871], ["O", "4a", 0.6129, 0, 0], ["O", "4b", 0, 0.828, 0.25], ["O", "8c", 0.1458, 0.2455, 0.4593], ["O", "8c", 0.2271, 0.4072, 0.7217]], "relaxed_in": "r²SCAN", "starting_structure": "a calculated one from the Open Quantum Materials Database"}, "values": {"gap_slope_with_pressure_meV_per_GPa": 3.1, "gap_slope_with_log_volume_eV": -0.36, "least_direct_gap_slope_with_log_volume_eV": -0.38, "hydrostatic_bulk_modulus_GPa": 118}, "ground_state": {"method": "r²SCAN", "program": "dft", "energy_above_hull_meV_per_atom": 9, "band_gap_eV": 1.19, "magnetic_order": "none"}, "notes_on_the_results": {"notes": ["With 2% less and more volume (steps of 0.02 in ln V), and the shape and atoms relaxed, the pressure changes by +2.48 and −2.25 GPa, which is a bulk modulus of 118 GPa. Each 1% of volume changes a by 0.47%, b by 0.40% and c by 0.14%.", "The r²SCAN gap changes by +7 meV when squeezed and by −8 meV when stretched, so dE/d ln V is −0.36 eV and dE/dP is 3.1 meV per GPa.", "The least direct gap changes by +7 meV when squeezed and by −8 meV when stretched, so its dE/d ln V is −0.38 eV and its dE/dP is 3.2 meV per GPa.", "A small strain leads to a lower energy, so the structure may be unstable, and these results are for it with its symmetry kept.", "A slope of under 1 eV in the volume is within the method's error, so even its sign is unsure."]}, "run_times": {"this_property": ["r²SCAN relaxation in a fixed cell, 6 runs (20 atoms, 144 k-points): from 15 s (3 steps) to 30 s (4 steps) on 16 vCPUs, summing to 2.4 min.", "r²SCAN single point with band energies, 2 runs (20 atoms, bands at 58 k-points): 14 s (48 k-points) and 14 s (32 k-points) on 16 vCPUs (AMD EPYC).", "r²SCAN single point with band energies (20 atoms, 32 k-points, bands at 36 k-points): 32 s on 4 vCPUs (AMD EPYC).", "Together these used 47 vCPU-minutes."]}}